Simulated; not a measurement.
{"formula": "Pd8Al2B", "space_group": "C2/m", "property": "Bader charges", "method": {"name": "r²SCAN, with Bader's analysis of the density", "program": "our DFT code", "known_error": "In our tests on over 100 crystals, our DFT code's and VASP's mean charges of an element differed by 0.01 e in the median, and by about 0.3 e at most, in perchlorates, where our DFT code's match a calculation with all the electrons."}, "notes": ["Sites are numbered by element in the order of the structure's list, and are given only where an element's atoms differ by 0.05 e or more.", "A Bader charge is not an oxidation state: in a salt it's usually smaller, and in an alloy it also counts how the atoms share the space.", "Our own script averages the atoms' charges, and gives any maximum of the density on a bond between two like atoms of a non-metal or metalloid to those atoms.", "Electrons between the atoms, as in an electride, count as an atom's unless the density has a maximum there."], "structure": {"cell": {"a": 14.216, "b": 4.308, "c": 5.421, "beta": 111.31}, "sites": [["Pd", "4i", 0.0969, 0, 0.3995], ["Pd", "4i", 0.1421, 0, 0.9397], ["Pd", "4i", 0.2946, 0, 0.7203], ["Pd", "4i", 0.4837, 0, 0.2296], ["Al", "4i", 0.3212, 0, 0.2934], ["B", "2a", 0, 0, 0]], "relaxed_in": "r²SCAN", "starting_structure": "a calculated one from the Alexandria database"}, "values": {"mean_charges_e": {"Pd": -0.5, "Al": 1.88, "B": 0.23}, "charges_of_unlike_sites_e": {"Pd1": -0.33, "Pd2": -0.66, "Pd3": -0.65, "Pd4": -0.36}, "mean_basin_volumes_Å3": {"Pd": 16.9, "Al": 6.3, "B": 7.2}}, "ground_state": {"method": "r²SCAN", "program": "our DFT code", "energy_above_hull_meV_per_atom": 86, "magnetic_order": "none"}, "run_times": {"this_property": ["Our DFT code, r²SCAN single point with Bader charges (11 atoms, 576 k-points): 10 s on 16 vCPUs (AMD EPYC)."]}}